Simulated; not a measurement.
{"property": "charge levels of a point defect", "host": "silicon", "formula": "Si", "space_group": "Fd-3m", "defect": "C on a site of Si", "symbol": "C_Si", "method": "The defects' values and the gaps are calculated by DFT, and not measured. The main ones are the hybrid HSE06's, with r²SCAN's beside them where those were obtained. The program is the DFT code, a plane-wave PAW code, at 420 eV, with one mean-value k-point in each supercell. In every functional the cell is held at r²SCAN's lattice, and the host's sites and the distances between them are r²SCAN's. At each charge r²SCAN relaxed many starts in the small cell (sites, bonds made or broken, spins and random moves), and the best of those in the main cell. HSE06 then relaxed the best few at the charges that might be stable, with further starts where a carrier might settle on one atom. In the main cell the lowest states' energies add r²SCAN's change from that k-point to a 2×2×2 mesh. Charged cells have Kumagai and Oba's correction (Phys. Rev. B 89, 195205), by our own code, with the static permittivity. Band edges are the perfect crystal's in the same functional, a hybrid's from a coarse mesh plus r²SCAN's change to a fine one, and they aren't shifted to the measured gap. As a check of the size, r²SCAN's lowest structures were relaxed again in the large cell. There is no spin–orbit coupling, dispersion term or vibrational energy. Each run's spin is collinear and fixed. Open shells with no net spin were tried only on dangling bonds in a covalent crystal, or where some moments had turned over by themselves. Holes on separate anions were mostly tried only with parallel spins, so their net spin is undecided.", "known_error": "Against 60 measured levels of pairs, most of them in Si and none a deep one in an oxide, this method's HSE06 missed by 0.09 eV on average and by at most 0.42, so close levels or spins may be in the wrong order, and 14 of the 60 came out metastable or at or beyond a band's edge. Against 18 measured binding energies HSE06 missed by 0.21 eV on average and by at most 0.74, nearly always binding too strongly. Other functionals' values weren't checked against measurements. Levels in wide-gap oxides and nitrides are probably less sure, since they move with the share of exact exchange. The large cell moved about 95% of r²SCAN's levels and bindings by 0.09 eV or less, though it tends to move a layered host's further. Searching 61 defects again, with three times the random moves, found a lower state in HSE06 for 5 of them, by 0.2 to 0.5 eV, and at 7 of 183 stable charges.", "definitions": "Each charge has the lowest sites, shape and spin that were found for it, so a level may join states on unlike sites. Levels are thermodynamic. Stable charges, structures and unlabelled values are HSE06's. A level at or just beyond an edge is of a localised state, and may lie inside the real gap, above all where HSE06's is too narrow. Another functional's values are for the same charges, from its own valence band, and may lie outside its own gap. They're left out where no such state was obtained in it, or its lowest isn't counted. A state isn't counted if a carrier has over 30% of its weight spread on the far half of the atoms, so shallow, hydrogen-like levels are missing, and such a donor or acceptor shows as charged across the gap. Nor is one in which the host breaks down at an extreme charge, by joining its anions with more holes than the parts bring or by further atoms leaving their sites, though most that have a milder charge's shape do count, as do most pairs with v_O at +2. Such states weren't searched in full. A state's energy is its cell's less the perfect cell's, with its electrons exchanged at the valence band's top and no reservoir for its atoms. Its nearest atoms are in Å from its middle. An atom's moment is the spin in its share of the cell, which can be a neighbour's dangling bond's. A small v is a vacancy.", "notes_with_values_in_HSE06_unless_they_name_another_method": [], "band_gap_eV": {"HSE06": 1.14, "r2SCAN": 0.77}, "stable_charges_in_HSE06": [0], "charge_transition_levels": [], "states": [{"method": "HSE06, with r²SCAN's change to the finer mesh in its energy", "charge": 0, "stable_for_fermi_levels_eV": [0.0, 1.14], "net_spin_μB": 0, "structure": "One C lies on a 4-fold site of Si, with 4 Si at 2.01 Å.", "energy_eV": {"HSE06": 386.924}, "of_which_Kumagai_Oba_correction_eV": 0, "nearest_atoms": ["C 0.00 0.00 0.00", "Si 1.16 1.16 1.16", "Si 1.16 -1.16 -1.16", "Si -1.16 1.16 -1.16", "Si -1.16 -1.16 1.16"]}], "search": {"charges_tried": [-2, -1, 0, 1, 2], "r2SCAN_relaxations_in_the_small_cell": 216, "r2SCAN_relaxations_in_the_main_cell": 5, "HSE06_relaxations": 1}, "host_crystal": {"lattice": "relaxed in r²SCAN", "primitive_cell_Å": ["0.0000 2.7221 -2.7221", "-2.7221 -2.7221 0.0000", "0.0000 2.7221 2.7221"], "atoms_Å": ["Si -2.0415 0.6805 -2.0416", "Si -0.6805 2.0416 2.0416"], "static_permittivity_in_r2SCAN_xx_yy_zz": [11.7, 11.7, 11.7], "supercells": {"small": {"atoms": 64, "nearest_image_Å": 10.9}, "main": {"atoms": 216, "nearest_image_Å": 16.3, "matrix": [[-3, -6, -3], [-3, 0, 3], [-3, 0, -3]], "k_point": [0.23, -0.23, -0.25]}, "large": {"atoms": 512, "nearest_image_Å": 21.8}}}, "run_times": ["search of many r²SCAN relaxations, four at a time, in the small cell, 5 runs (64 atoms): 422 to 596 s each on 16 vCPUs (AMD EPYC).", "r²SCAN relaxation, in the main cell, 6 runs: 70 to 199 s each on 8 vCPUs (AMD EPYC).", "HSE06 band edges, in the primitive cell (2 atoms): 7 s on 32 vCPUs (AMD EPYC).", "r²SCAN band edges, in the primitive cell, 2 runs (2 atoms): 6 to 14 s each on 32 vCPUs (AMD EPYC).", "HSE06 relaxation, in the main cell, 2 runs: 7 to 8 s each on one H100.", "r²SCAN single point, in the main cell on 2×2×2 k-points, 3 runs: 87 to 104 s each on 16 vCPUs (AMD EPYC).", "r²SCAN single point, in the main cell: 49 s on 8 vCPUs (AMD EPYC).", "r²SCAN relaxation, in the large cell: 113 s on 32 vCPUs (AMD EPYC).", "r²SCAN relaxation, in the large cell: 8 s on one H100."]}